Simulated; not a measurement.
{"formula": "CdTe", "space_group": "P6_422", "property": "Seebeck coefficient against doping and temperature", "of": {"carriers": "electrons"}, "method": {"name": "Boltzmann equation at a constant relaxation time, on r²SCAN's bands with spin–orbit coupling and without rVV10", "program": "The DFT code and BoltzTraP2 26.3.1", "known_error": "In our tests on 18 doped crystals with gaps under 1 eV in r²SCAN, it missed 76 measured coefficients by 24 μV/K in the median, and nine in ten by under 100. Our checks add no k-points between the lines that a note describes, so a value can occasionally be off by several times what they show, above all where many bands cross near an edge, as in a supercell."}, "notes": ["Each mass is that of one parabolic band with as many electrons and the same conductivity or Seebeck coefficient. Those are of the electrons alone, and count the undoped crystal's own among them.", "The values without an axis are for grains of all orientations side by side.", "While one sign of carrier conducts, the coefficient depends on how the relaxation time changes with energy, and not on its length. The second set of values has scattering in proportion to the density of states, which in doped crystals missed measurements by more, nearly always falling short, and sometimes had the wrong sign.", "Doping only moves the Fermi level in the static crystal's bands, which is crude at 10²¹ per cm³. Phonon drag and polarons are left out, and whether the crystal can be so doped or so heated isn't calculated.", "The remaining notes are on the crystal's structure and ground state.", "A real form can lie above another if it is made at high pressure or temperature. DFT can also misrank two forms, as r²SCAN puts rutile above anatase, and hcp Co above bcc.", "Without spin–orbit coupling, a narrow gap in r²SCAN+rVV10 of a compound of Sb, Te, Hg or Tl can be too wide as well as too narrow."], "caution": "Some of these results are doubtful; see the notes after them.", "values": {"net_doping_per_cm3": [1e+18, 1e+19, 1e+20, 1e+21], "seebeck_coefficient_microvolt_per_K": {"300 K": [-166, -52, null, null], "600 K": [-253, -100, null, null], "900 K": [-271, -142, null, null]}, "seebeck_coefficient_with_scattering_by_density_of_states_microvolt_per_K": {"300 K": [null, -21, null, null], "600 K": [-194, -49, null, null], "900 K": [-232, -78, null, null]}, "seebeck_coefficient_by_axis_microvolt_per_K": {"a": {"300 K": [-167, -52, null, null], "600 K": [-255, -101, null, null], "900 K": [-283, -144, null, null]}, "c": {"300 K": [null, -50, null, null], "600 K": [null, -97, null, null], "900 K": [-254, -140, null, null]}}, "conductivity_over_relaxation_time_1e18_per_ohm_m_s": {"300 K": [0.36, 2.9, null, null], "600 K": [0.32, 2.7, null, null], "900 K": [0.35, 2.5, null, null]}, "conductivity_over_relaxation_time_by_axis_1e18_per_ohm_m_s": {"a": {"300 K": [0.32, 2.6, null, null], "600 K": [0.29, 2.5, null, null], "900 K": [0.31, 2.4, null, null]}, "c": {"300 K": [null, 3.3, null, null], "600 K": [null, 3.1, null, null], "900 K": [0.41, 2.9, null, null]}}, "undoped_seebeck_coefficient_microvolt_per_K": {"300 K": -641, "600 K": -306, "900 K": -206}, "undoped_seebeck_coefficient_with_scattering_by_density_of_states_microvolt_per_K": {"300 K": -950, "600 K": -468, "900 K": -307}, "undoped_seebeck_coefficient_by_axis_microvolt_per_K": {"a": {"300 K": -729, "600 K": -380, "900 K": -260}, "c": {"300 K": null, "600 K": null, "900 K": -132}}, "undoped_conductivity_over_relaxation_time_1e18_per_ohm_m_s": {"300 K": null, "600 K": 0.014, "900 K": 0.16}, "undoped_conductivity_over_relaxation_time_by_axis_1e18_per_ohm_m_s": {"a": {"300 K": 1.6e-05, "600 K": 0.012, "900 K": 0.13}, "c": {"300 K": null, "600 K": null, "900 K": 0.2}}, "undoped_carriers_of_each_sign_per_cm3": {"300 K": 42000000000000.0, "600 K": 3.5e+16, "900 K": 4.4e+17}, "fermi_level_above_the_conduction_band_bottom_eV": {"300 K": [0.04, 0.2, null, null], "600 K": [-0.01, 0.19, null, null], "900 K": [-0.07, 0.16, null, null]}, "conductivity_mass_in_electron_masses": {"300 K": [0.078, 0.099, null, null], "600 K": [0.087, 0.1, null, null], "900 K": [0.097, 0.11, null, null]}, "seebeck_mass_in_electron_masses": {"300 K": [0.071, 0.081, null, null], "600 K": [0.075, 0.083, null, null], "900 K": [0.081, 0.088, null, null]}, "highest_power_factor_over_relaxation_time_1e10_W_per_m_K2_s": {"300 K": 1.0, "600 K": 2.8, "900 K": 6.0}, "doping_at_that_power_factor_per_cm3": {"300 K": 2e+18, "600 K": 5e+18, "900 K": 7e+19}, "seebeck_coefficient_at_that_power_factor_microvolt_per_K": {"300 K": -133, "600 K": -133, "900 K": -73}, "with_a_coefficient_of_at_least_100_microvolt_per_K": {"highest_power_factor_over_relaxation_time_1e10_W_per_m_K2_s": {"900 K": 5.2}, "doping_at_that_power_factor_per_cm3": {"900 K": 1e+19}, "seebeck_coefficient_at_that_power_factor_microvolt_per_K": {"900 K": -123}}, "gap_of_these_bands_eV": 0.57}, "structure": {"cell": {"a": 4.526, "c": 10.426}, "sites": [["Cd", "3c", 0.5, 0, 0], ["Te", "3d", 0.5, 0, 0.5]], "relaxed_in": "r²SCAN+rVV10", "starting_structure": "a calculated one from the Materials Project"}, "ground_state": {"method": "r²SCAN+rVV10", "program": "dft", "energy_above_hull_meV_per_atom": 72, "magnetic_order": "none"}, "notes_on_the_results": {"notes": ["The undoped crystal's own electrons and holes change the coefficient by 10 μV/K or more up to 10¹⁸ per cm³ at 900 K, and the second set's often at heavier doping and lower temperature too. Those values hang on the gap, and on giving electrons and holes the same relaxation time. r²SCAN usually makes a gap too narrow. HSE06 gives these bands a gap of 0.81 eV.", "The bands have a gap of 0.57 eV, against a gap of 0.66 eV without spin–orbit coupling.", "Within 0.3 eV of their bottom, the conduction bands have minima at Γ (one valley).", "The sums count the calculated bands' states within 1.2 eV of the band edges, with BoltzTraP2's limit on the Fermi function's argument (fd._FD_XMAX) set to 60. For the second set, our script finds the mean squared velocity at each energy in bins of 0.005 meV, on up to eight randomly shifted k-meshes.", "BoltzTraP2 interpolated the bands from 1,022 k-points that symmetry leaves distinct, and misses further points near the edges by about 1 meV. The crystal's lattice planes lie up to 10.4 Å apart, so each k-point near a band edge was put on a line of 12 across the zone, at right angles to those planes. As a check, the sums were repeated with lines of half as many, and with a Fourier series that is smoother from one line to the next, each time with other random shifts. That changes the given tables of Seebeck coefficients and conductivities by 5% or less, with a coefficient's size taken as at least 86 μV/K and at most 500. Any that it changes by over 5%, or doesn't give, is null, as is an axis's coefficient wherever its conductivity is. So is any mass or power factor that rests on one, or itself changes by over 10%, or whose best doping isn't settled.", "The undoped values hang on the gap, and the coefficient above all on the assumption that electrons and holes have the same relaxation time. At 300 and 600 K they hold only for a perfect crystal, since a real one's defects can outnumber so few carriers.", "A Seebeck coefficient is also null where the Fermi level would lie over 0.5 eV beyond the gap, which wasn't calculated.", "The highest power factor is sought among the dopings of 10¹⁷ to 10²¹ per cm³ that give the coefficient the carriers' own sign, and leave the Fermi level within 0.5 eV of the gap. At 900 K it is still rising at one of those limits. At 900 K its coefficient is under 100 μV/K in size, so the carriers' own conduction of heat would leave a poor thermoelectric.", "The remaining notes are on the crystal's structure and ground state.", "The crystal's relaxation began in space group P3_121 with 6 atoms in the primitive cell, and ended within 0.03 Å of the higher symmetry of space group P6_422.", "The crystal lies 72 meV per atom above another structure of this formula, a measured one (COD 9008840) in space group F-43m."]}, "run_times": {"this_property": ["r²SCAN single point, 2 runs (6 atoms): 9 s (75 k-points) and 12 s (243 k-points) on 4 vCPUs (AMD EPYC).", "r²SCAN single point with band energies, 2 runs (6 atoms, 144 k-points): 11 s (bands at 6 k-points) and 19 s (bands at 70 k-points) on 4 vCPUs (AMD EPYC).", "r²SCAN+SOC single point with band energies, 4 runs (6 atoms, 144 k-points): from 14 s (bands at 31 k-points) to 32 s (bands at 109 k-points) on 16 vCPUs (AMD EPYC), summing to 93 s.", "r²SCAN+SOC single point with band energies, 4 runs (6 atoms, 144 k-points, bands at 193 k-points): 3.1 to 6.9 min each on 4 vCPUs (Intel Xeon), summing to 18 min.", "BoltzTraP2, band interpolation and Boltzmann transport, 3 runs (6 atoms, 14 bands): from 41 s (1,022 irreducible k-points) to 64 s (818 irreducible k-points) on 4 vCPUs (AMD EPYC), summing to 2.8 min.", "BoltzTraP2, band interpolation and search for valleys (6 atoms, 14 bands, 256 irreducible k-points): 10 s on 4 vCPUs (AMD EPYC).", "Together these used 1.9 vCPU-hours."]}}